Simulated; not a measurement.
{"formula": "Tb2Mo3Si4", "space_group": "P2_1/c", "property": "surface energy and work function", "of": {"face": "(1 0 0)", "termination": "Si, with Tb at 0.65 Å beneath it as cut"}, "method": {"name": "r²SCAN on a slab", "program": "our DFT code", "known_error": "In our r²SCAN tests, work functions were 0.2 eV too low on average and up to 0.7 (37 faces of 16 crystals), and five elements' mean surface energies within 21% of measurement; compounds' are untested."}, "notes": ["The surface stress is rough: in our test on one face of a metal, it went from 0.8 to 1.9 N/m with the mesh and the thickness.", "The slab is bare and stoichiometric. A learned potential (PET-OMat) chose its cut and starting positions, from which r²SCAN relaxed it. A reconstruction may have been missed, and no other thickness was tried.", "The remaining notes are on the crystal's structure and ground state.", "Tb is calculated as trivalent, with its 4f electrons held in the core, so their moment and levels are left out. Its PAW file is pslibrary's, regenerated with an added f projector that was set by agreement with VASP."], "structure": {"cell": {"a": 6.855, "b": 6.917, "c": 6.747, "beta": 108.9}, "sites": [["Tb", "4e", 0.3091, 0.1695, 0.4376], ["Mo", "2a", 0, 0, 0], ["Mo", "4e", 0.2491, 0.6625, 0.2512], ["Si", "4e", 0.0057, 0.6313, 0.8726], ["Si", "4e", 0.4093, 0.5457, 0.6304]], "relaxed_in": "r²SCAN", "starting_structure": "a calculated one from the Materials Project", "slab": {"atoms": 36, "thickness_A": 13.0, "surface_cell": {"a": 6.75, "b": 6.92, "gamma": 90.0}}}, "values": {"surface_energy_J_per_m2": 1.62, "work_function_eV": 4.11, "tensile_surface_stress_averaged_over_directions_N_per_m": 2.5, "outer_atoms_move_out_from_slab_middle_A": {"Si": -0.03}}, "ground_state": {"method": "r²SCAN", "program": "our DFT code", "energy_above_hull_meV_per_atom": 0, "magnetic_order_without_4f_moments": "none"}, "notes_on_the_results": {"notes": ["The cut breaks 17.1 Tb–Si (2.90 to 3.05 Å), 8.6 Mo–Si (2.64 Å), 8.6 Tb–Mo (3.29 Å), 4.3 Si–Si (2.54 Å) and 4.3 Tb–Tb (3.41 Å) bonds per nm², for the two new faces together."]}, "run_times": {"this_property": ["The learned potential PET-OMat, first guess at the structure, which DFT may not use (18 atoms): 11 s on 4 vCPUs (Intel Xeon).", "The learned potential PET-OMat, screening and relaxations of candidate slabs, 3 runs (at most 112 atoms): from 45 s (1 face) to 3.8 min (15 faces) on 16 vCPUs, summing to 5.5 min.", "Our DFT code, r²SCAN relaxation in a fixed cell, 4 runs (cell with vacuum, 6 steps): from 47 s (36 atoms, 36 k-points) to 2.2 min (72 atoms, 18 k-points) on 16 vCPUs (AMD EPYC), summing to 6.1 min.", "Our DFT code, r²SCAN single point, 8 runs: from 31 s (18 atoms, 720 k-points) to 2.3 min (36 atoms, 64 k-points, cell with vacuum) on 16 vCPUs, summing to 8.8 min.", "Together these used 5.5 vCPU-hours.", "These runs were for 4 cuts of its faces together."]}}